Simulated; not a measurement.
{"formula": "C21H16N2", "space_group": "P-1", "property": "spin–orbit splittings at the band edges", "method": {"name": "r²SCAN with spin–orbit coupling", "program": "dft", "known_error": "In our tests on 11 semiconductors with no atom heavier than tellurium, r²SCAN's split-off energies were typically 5% under the measured ones (in Carrier and Wei, arXiv:cond-mat/0403409), while its gaps are usually too narrow, and its spin splittings have had only one test against measurement (Sakano et al., arXiv:1205.3005)."}, "notes": ["The bands, and so the gap, were made self-consistent with spin–orbit coupling, with no atom moved.", "The crystal has an inversion, which with time reversal keeps every level twofold, so no band's spins are split.", "Coordinates of k are in the reciprocal axes of the conventional cell.", "The remaining notes are on the crystal's structure and ground state.", "In a crystal of molecules, the gap in r²SCAN+rVV10 was typically 35 to 45% narrower than by G₀W₀ in our tests."], "structure": {"cell": {"a": 7.88, "b": 9.58, "c": 10.107, "alpha": 95.75, "beta": 105.06, "gamma": 91.81}, "sites": [["C", "2i", 0.0007, 0.1784, 0.1284], ["C", "2i", 0.0466, 0.6804, 0.1983], ["C", "2i", 0.0672, 0.729, 0.0779], ["C", "2i", 0.0664, 0.2028, 0.2819], ["C", "2i", 0.0877, 0.3368, 0.3541], ["C", "2i", 0.1095, 0.0866, 0.3539], ["C", "2i", 0.1544, 0.3542, 0.4966], ["C", "2i", 0.1756, 0.104, 0.4964], ["C", "2i", 0.1827, 0.7107, 0.3183], ["C", "2i", 0.1992, 0.2379, 0.568], ["C", "2i", 0.2078, 0.8421, 0.9333], ["C", "2i", 0.221, 0.8065, 0.0791], ["C", "2i", 0.2595, 0.9893, 0.9323], ["C", "2i", 0.3113, 0.746, 0.8575], ["C", "2i", 0.3322, 0.6076, 0.8871], ["C", "2i", 0.3372, 0.7857, 0.3187], ["C", "2i", 0.3576, 0.8337, 0.1976], ["C", "2i", 0.3861, 0.7943, 0.7585], ["C", "2i", 0.4284, 0.5198, 0.8201], ["C", "2i", 0.4843, 0.7071, 0.6929], ["C", "2i", 0.506, 0.5695, 0.7236], ["H", "2i", 0.0518, 0.0796, 0.0939], ["H", "2i", 0.0736, 0.3777, 0.8014], ["H", "2i", 0.0559, 0.4268, 0.2973], ["H", "2i", 0.0932, 0.9822, 0.2981], ["H", "2i", 0.1768, 0.2999, 0.0588], ["H", "2i", 0.1731, 0.4588, 0.5524], ["H", "2i", 0.167, 0.6766, 0.4139], ["H", "2i", 0.2083, 0.0125, 0.5509], ["H", "2i", 0.2522, 0.251, 0.679], ["H", "2i", 0.2758, 0.5691, 0.9645], ["H", "2i", 0.3709, 0.9017, 0.7346], ["H", "2i", 0.4414, 0.8083, 0.413], ["H", "2i", 0.445, 0.4127, 0.8449], ["H", "2i", 0.4168, 0.4987, 0.3267], ["H", "2i", 0.4773, 0.8911, 0.1957], ["H", "2i", 0.4531, 0.2527, 0.3803], ["N", "2i", 0.0466, 0.291, 0.0539], ["N", "2i", 0.2954, 0.107, 0.931]], "relaxed_in": "r²SCAN+rVV10", "starting_structure": "a measured one from the Crystallography Open Database"}, "values": {"r²SCAN_gap_without_the_coupling_eV": 3.35, "r²SCAN_gap_with_the_coupling_eV": 3.35, "valence_top_at": "zone-boundary point k = (0.5, −0.5, 0)", "conduction_bottom_at": "Γ", "valence_spin_splitting_meV": 0, "valence_spin_splitting_coefficient_α_eV_Å": 0, "conduction_spin_splitting_meV": 0, "conduction_spin_splitting_coefficient_α_eV_Å": 0}, "ground_state": {"method": "r²SCAN+rVV10", "program": "dft", "energy_above_hull_meV_per_atom": 196, "magnetic_order": "none"}, "notes_on_the_results": {"notes": ["Without the coupling, neither edge is a threefold level that lies clear of the other bands, so no split-off energy is given.", "The remaining notes are on the crystal's structure and ground state.", "Its volume ends 5% smaller than in the measured structure from which it began. The calculation leaves out thermal and zero-point expansion."]}, "run_times": {"this_property": ["r²SCAN single point, 2 runs (78 atoms): 16 s (18 k-points) and 74 s (60 k-points) on 16 vCPUs (Intel Xeon).", "r²SCAN single point with band energies, 3 runs (78 atoms, 18 k-points): from 20 s (bands at 80 k-points) to 30 s (bands at 51 k-points) on 16 vCPUs, summing to 77 s.", "r²SCAN+SOC single point with band energies (78 atoms, 18 k-points, with a search for the band edges over many further k-points): 35 s on 16 vCPUs (Intel Xeon).", "Together these used 54 vCPU-minutes."]}}